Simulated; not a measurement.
{"formula": "CsNO3", "space_group": "P3_1", "property": "relaxed structure and ground state", "method": {"name": "BLYP", "program": "dft", "in_general": "The crystal is relaxed with density functional theory in a plane-wave PAW code, using BLYP, a GGA functional, with spin. DFT starts from a learned potential's guess (PET-MAD or PET-OMat) where that lies near the starting structure, and from the starting structure too where the guess goes far. A few collinear magnetic orders are tried wherever a moment survives, and the relaxation keeps the starting symmetry unless such an order lowers it. All this is at 0 K, for perfectly ordered crystals, without zero-point energy, spin–orbit coupling, a Hubbard U or long-range dispersion forces."}, "values": {"volume_Å3_per_atom": 20.22, "density_g_per_cm3": 3.2, "formation_energy_eV_per_atom": -0.927, "band_gap_eV": 3.3, "least_direct_gap_eV": 3.33, "magnetic_order": "none"}, "structure": {"cell": {"a": 11.413, "c": 8.066}, "sites": [["Cs", "3a", 0.0978, 0.2206, 0], ["Cs", "3a", 0.1107, 0.5556, 0.3549], ["Cs", "3a", 0.4458, 0.229, 0.3723], ["N", "3a", 0.0979, 0.8923, 0.1428], ["N", "3a", 0.1278, 0.589, 0.8332], ["N", "3a", 0.4594, 0.2241, 0.8987], ["O", "3a", 0.0274, 0.2486, 0.4422], ["O", "3a", 0.064, 0.8134, 0.2664], ["O", "3a", 0.0722, 0.4644, 0.8003], ["O", "3a", 0.0932, 0.6312, 0.9595], ["O", "3a", 0.1093, 0.115, 0.384], ["O", "3a", 0.2209, 0.6751, 0.7378], ["O", "3a", 0.4107, 0.2996, 0.9331], ["O", "3a", 0.4205, 0.1482, 0.7722], ["O", "3a", 0.5497, 0.2245, -0.0066]], "relaxed_in": "BLYP", "starting_structure": "a calculated one from the Materials Project", "before_relaxation": {"space_group": "P3_1", "cell": {"a": 10.846, "c": 7.681}, "sites": [["Cs", "3a", 0.099, 0.2217, 0], ["Cs", "3a", 0.1089, 0.5537, 0.3512], ["Cs", "3a", 0.4451, 0.2305, 0.3765], ["N", "3a", 0.0977, 0.8997, 0.1348], ["N", "3a", 0.136, 0.5983, 0.8257], ["N", "3a", 0.4677, 0.2278, 0.9083], ["O", "3a", 0.0091, 0.2324, 0.4275], ["O", "3a", 0.0718, 0.8179, 0.2624], ["O", "3a", 0.0745, 0.4668, 0.8003], ["O", "3a", 0.103, 0.6503, 0.9523], ["O", "3a", 0.1097, 0.1049, 0.3781], ["O", "3a", 0.2337, 0.6821, 0.7225], ["O", "3a", 0.4222, 0.3107, 0.9466], ["O", "3a", 0.4229, 0.1486, 0.7768], ["O", "3a", 0.561, 0.224, 0.0044]]}}, "notes_on_the_results": {"notes": ["Relaxed CsNO₃: space group P3_1, 45 atoms in the primitive cell, 20.22 Å³ per atom, 3.20 g/cm³", "Neighbours: Cs1 has 12 O at 3.26 to 3.84 Å [3 more O at 4.55 to 4.61 Å]. Cs2 and Cs3 have 11 O at 3.22 to 3.71 Å [1 more O at 3.86 to 3.94 Å]. N1, N2 and N3 have 3 O at 1.26 to 1.28 Å. O1, O3 and O7 have 1 N at 1.26 to 1.27 Å and 3 Cs at 3.22 to 3.71 Å. O2, O4, O5, O6, O8 and O9 have 1 N at 1.27 to 1.28 Å and 4 Cs at 3.25 to 3.77 Å. The shortest Cs–N distance is 3.82 Å.", "Formation energy: −0.927 eV per atom, from bcc Cs (space group Im-3m), N₂ molecules and O₂ molecules.", "Magnetism: no moments survive from a start with parallel spins.", "Band gap (BLYP): 3.30 eV, indirect, from Γ to L. The least direct gap is 3.33 eV, at L."]}, "run_times": {"this_calculation": ["The learned potential PET-MAD, first guess at the structure, which DFT may not use (45 atoms): 22 s on 4 vCPUs (Intel Xeon).", "BLYP single point (45 atoms, 12 k-points, spin-polarised): 57 s on 4 vCPUs (Intel Xeon).", "BLYP single point (45 atoms, 48 k-points): 19 s on 16 vCPUs (AMD EPYC).", "BLYP relaxation (45 atoms, 12 k-points, 8 steps): 19 s on 16 vCPUs (Intel Xeon).", "BLYP single point with band energies, 3 runs (45 atoms, 12 k-points): from 17 s (bands at 26 k-points) to 29 s (bands at 42 k-points) on 16 vCPUs (AMD EPYC), summing to 74 s.", "Together these used 35 vCPU-minutes."]}}